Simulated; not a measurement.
{"formula": "BaAgAuGeS4", "space_group": "C2", "property": "relaxed structure and formation energy", "method": {"name": "r²SCAN+rVV10", "program": "dft", "known_error": "On compounds with a large volume per atom in our tests, it missed measured formation enthalpies by 0.06 eV per atom and volumes by 1.7% on average. Its competing phases and elements may have used any of our builds. Put on one zero, their energies agreed within 0.13 meV per atom in nine of ten, but about one magnetic run in fifty ended in another state."}, "notes": ["A learned potential took the relaxation's first steps, and DFT finished it. No distortion of lower symmetry was looked for, except any that an order of spins or orbitals brings, so the crystal may be unstable against one.", "The values with spin–orbit coupling rest on a further run, with no atom moved. All the others leave it out.", "The hull is built from a list of measured and predicted phases of these elements, in the same method. Most of those were relaxed by a learned potential and then loosely by DFT, which in a few left the potential's cell as it was.", "In our tests the cohesive energies of 22 transition metals missed by 0.4 eV per atom on average, and a compound carries its elements' errors in proportion.", "A label such as S1 counts that element's sites, in the structure's order.", "Our list of phases has no other structure of this formula, so none was compared.", "r²SCAN+rVV10 puts Cu's and Ag's filled d levels too high, so such a compound's gap is typically 0.6 to 1.1 eV too narrow, and can close."], "values": {"formation_energy_eV_per_atom": -0.894, "energy_above_hull_meV_per_atom": 10, "cohesive_energy_eV_per_atom": 4.09, "band_gap_eV": 0.9, "gap_is_direct": true, "least_direct_gap_eV": 0.9, "density_g_per_cm3": 5.56, "volume_Å3_per_atom": 23.99, "magnetic_order": "none", "formation_energy_with_spin_orbit_eV_per_atom": -0.888, "band_gap_with_spin_orbit_eV": 0.89, "least_direct_gap_with_spin_orbit_eV": 0.89, "dimensions_of_bonding": 3, "is_polar": true, "nearest_neighbours_Å": {"Ge–S": 2.21, "Au–S": 2.34, "Ag–S": 2.46, "Ba–S": 3.25}, "neighbours": {"Ag": "4 S (2 at 2.46 and 2 at 2.87 Å, the nearest two 169° apart) and 1 Au at 2.90 Å [AgS₄, with angles of 87, 98, 130 and 169°]", "Ba": "8 S at 3.25 to 3.42 Å [BaS₈ triangular dodecahedron]", "Au": "4 S (2 at 2.34 and 2 at 3.02 Å, the nearest two 176° apart) and 1 Ag at 2.90 Å [AuS₄, with angles of 90, 92, 126 and 176°]", "Ge": "4 S (2 at 2.21 and 2 at 2.25 Å) [GeS₄ tetrahedron]", "S1": "1 Ge at 2.25 Å, 1 Au at 2.34 Å (Ge–S–Au 102°), 1 Ag at 2.87 Å and 2 Ba at 3.33 and 3.42 Å", "S2": "1 Ge at 2.21 Å, 1 Ag at 2.46 Å (Ge–S–Ag 102°), 1 Au at 3.02 Å and 2 Ba at 3.25 and 3.26 Å"}, "shortest_distances_of_other_pairs_Å": {"Au–Ge": 3.57, "Ag–Ge": 3.63, "Ba–Au": 3.85, "Ag–Ba": 3.93, "Ba–Ge": 4.0}, "lowest_mixture_of_other_formulas": [{"formula": "BaAg2GeS4", "space_group": "I-42m", "share_of_atoms": 0.5, "formation_energy_eV_per_atom": -0.934, "structure_is_from": "the Materials Project"}, {"formula": "BaAu2GeS4", "space_group": "C222_1", "share_of_atoms": 0.5, "formation_energy_eV_per_atom": -0.875, "structure_is_by_analogy": true}], "energy_above_that_mixture_meV_per_atom": 10}, "structure": {"cell": {"a": 9.522, "b": 8.074, "c": 6.59, "beta": 130.75}, "sites": [["Ag", "2a", 0, 0, 0], ["Ba", "2b", 0, 0.3073, 0.5], ["Au", "2a", 0, 0.6407, 0], ["Ge", "2b", 0, 0.8124, 0.5], ["S", "4c", 0.1765, 0.6514, 0.8682], ["S", "4c", 0.1816, 0.9718, 0.486]], "relaxed_in": "r²SCAN+rVV10", "before_relaxation": {"source": "a calculated one from the Open Quantum Materials Database", "space_group": "C2", "cell": {"a": 9.687, "b": 8.242, "c": 6.626, "beta": 130.58}, "sites": [["Ag", "2a", 0, 0, 0], ["Ba", "2b", 0, 0.3107, 0.5], ["Au", "2a", 0, 0.6414, 0], ["Ge", "2b", 0, 0.8144, 0.5], ["S", "4c", 0.1745, 0.653, 0.8667], ["S", "4c", 0.1791, 0.9741, 0.4836]]}}, "notes_on_the_results": {"notes": ["Through its 4 S, Ag shares edges with 4 Ba, and corners with 4 Au and 4 Ge. Through its 8 S, Ba shares edges with 4 Ag, 4 Au and 2 Ge, and corners with 8 Ba and 4 Ge. Through its 4 S, Au shares edges with 4 Ba, and corners with 4 Ag and 4 Ge. Through its 4 S, Ge shares edges with 2 Ba, and corners with 4 Ag, 4 Ba and 4 Au.", "The formation energy is relative to fcc Ag, bcc Ba, fcc Au, diamond Ge and orthorhombic S₈.", "No moments survive from a start with parallel spins.", "The band gap is direct, at the zone-boundary point k = (0, 1, 0). Here k is in the reciprocal axes of the conventional cell."]}, "run_times": {"relaxation_and_ground_state": ["The learned potential PET-MAD, first guess at the structure, which DFT may not use (8 atoms): 13 s on 4 vCPUs (AMD EPYC).", "r²SCAN+rVV10 single point, 3 runs (8 atoms): from 10 s (60 k-points) to 20 s (6×6×6 k-mesh) on 4 vCPUs (AMD EPYC), summing to 49 s.", "r²SCAN+rVV10 relaxation (8 atoms, 60 k-points, 6 steps): 12 s on 16 vCPUs (AMD EPYC).", "r²SCAN+rVV10 single point with band energies (8 atoms, 5×5×5 k-mesh, bands at 213 k-points): 14 s on 16 vCPUs (AMD EPYC).", "r²SCAN+rVV10 single point with band energies, 2 runs (8 atoms, 5×5×5 k-mesh): 12 s (bands at 15 k-points) and 20 s (bands at 30 k-points) on 4 vCPUs (AMD EPYC).", "r²SCAN+rVV10+SOC single point with band energies (8 atoms, 60 k-points, bands at 10 k-points): 19 s on 16 vCPUs (AMD EPYC).", "Together these used 18 vCPU-minutes."]}}